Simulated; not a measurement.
{"step": "SiClF2* → SiClF* + F*", "face": "HfSi(210)", "about": "Part of a network of reactions for the thermal atomic layer deposition of HfSi on itself. The slab was cut from the crystal at rev-vdW-DF2's lattice (a = 6.878, b = 3.778, c = 5.234 Å), and is 6.0 Å thick, with its lowest 42% of atoms held and Si outermost. In rev-vdW-DF2 it had the lowest surface energy of 39 endings of 9 low-index faces that aren't polar, each in its smallest cell, at chemical potentials midway between those of the film's equilibria with its two neighbouring solids. In rev-vdW-DF2's tests of this slab with Cl, CO and an adatom, a finer k-mesh than the energies' moved an energy of adsorption by up to 0.004 eV (0.2%), a wider cell (where the site was the same) by 0.009 eV (0.5%), and more held layers by 0.07 eV (4.1%), where the percentages are of those energies' mean size.", "method": "Plane-wave PAW DFT in our DFT code. rev-vdW-DF2 made the structures and vibrations, from starts that learned potentials proposed, and r²SCAN+rVV10, optB88-vdW and RPBE are single points on those structures. optB88-vdW is close kin to rev-vdW-DF2, so their agreement shows little, and RPBE has no dispersion, so it binds large fragments too weakly. A star marks what is adsorbed. Each fragment is alone in its cell on a clean face, where a film that grows is crowded and rough. Energies are electronic, with no zero-point energy unless they say so. The slab is Hf24Si24, with its lowest 20 atoms held, in a cell of 1.07 nm² by 22.5 Å, with a dipole correction. Its k-mesh is 2×2 shifted for structures and 3×3 for energies, which are extrapolated from a Gaussian smearing of 0.2 eV. Each energy had a search for lower electronic states. rev-vdW-DF2's also tested for a magnet, and the other methods have spin only where it found one. Wavenumbers are with the slab held still, so by the reduced mass the stretch of a bond to one of its atoms is too low, by up to about half where that atom is much the lighter. Reactants and products are each at their lowest found, and apart, from runs that aren't among those timed here. Atoms count as bonded within 1.22 times the sum of their covalent radii plus 0.1 Å, and hollows of different stacking aren't told apart.", "search": "The learned potential PET-MAD began 18 scans and 40 guesses with the bonds half made, and refined the lowest, which it also tried at 24 other places. Another learned potential climbed from 32 copies of the lowest tops. DFT tried 3 of the lowest paths, and a lower one may exist. Moves between sites and conformers are taken to be faster than the step. One calculator jumped between all these structures, which is the likely cause of any warning on its trajectory's energy.", "known_errors": ["Against 15 barriers of small molecules on Ru, Rh, Ir and NiAl, derived from measurements (three are those of functionals that match molecular beams, one of them RPBE), the mean absolute error was 0.41 eV (46% of the mean size) in rev-vdW-DF2, 0.50 (55%) in r²SCAN+rVV10, 0.35 (39%) in optB88-vdW and 0.16 (18%) in RPBE. On average rev-vdW-DF2 put the 7 from the gas 0.56 eV (77%) too low, the 5 splittings on the surface 0.29 eV (31%) too low and the 3 recombinations 0.28 eV (22%) too high. In rev-vdW-DF2, 29 differences between them of over 0.2 eV (0.87 on average) were 58% off, and 86% had the right sign. So rev-vdW-DF2 missed our pass mark (0.2 eV and 25%, with differences under 50% off and 85% right in sign). RPBE met it. Trends between faces are barely tested. No measured case had a halogen, a precursor or a large ligand, or was on Mo or a silicide.", "A random 162 steps were searched again on PET-MAD alone, about three times as hard and from another seed. In rev-vdW-DF2 its top was over 0.1 eV lower (about 14% of a typical barrier) in 24, and that much higher in 11. Only 10 of the lower ones were converged saddles that lead to the products, and those were at most 0.5 eV lower.", "As a test of the program alone, VASP made r²SCAN+rVV10 single points on the same structures for 1099 steps of smaller fragments without spin. Its barriers differed from our DFT code's by a mean 0.004 eV (0.6% of their mean size), and by at most 0.03."], "outcome": "The top is a saddle that was converged on DFT's forces, with a negative curvature along its mode. DFT relaxations from its two sides gave the structures before and after it. Those could stop at 0.05 eV/Å, so either may be a shelf and no true minimum.", "top_above_the_reactants_eV": {"rev-vdW-DF2": 0.3, "r²SCAN+rVV10": 0.42, "optB88-vdW": 0.3, "RPBE": 0.28, "range": "0.14 eV, 43% of their mean size (0.12 eV without RPBE)"}, "reaction_energy_eV": {"rev-vdW-DF2": 0.01, "r²SCAN+rVV10": 0.05, "optB88-vdW": 0.01, "RPBE": -0.13, "range": "0.18 eV, of values near zero (0.04 eV without RPBE)", "signs": "differ, but only by RPBE's"}, "rates": {"about": "By transition-state theory, at kT/h over the highest in free energy of the top and the two sides, with no tunnelling, diffusion or count of equivalent paths. Where two fragments meet, a constant is per site, and is to be multiplied by both coverages. The adsorbate's atoms vibrate harmonically on a rigid slab, with imaginary modes and those under 50 cm⁻¹ raised to that, which understates the entropy of what is loosely bound.", "°C": [200, 300, 400], "forward": {"rev-vdW-DF2_zero_point_change_to_the_top_eV": -0.02, "rev-vdW-DF2_prefactor_over_the_top_at_300_°C_per_s": "7.5e+12", "log10_rate_constant_per_s": {"rev-vdW-DF2": [9.9, 10.4, 10.8], "r²SCAN+rVV10": [8.6, 9.4, 9.9], "optB88-vdW": [9.9, 10.4, 10.8], "RPBE": [10.1, 10.6, 11.0], "range": [1.5, 1.2, 1.1], "range_without_RPBE": [1.3, 1.0, 0.9]}}, "backward": {"rev-vdW-DF2_zero_point_change_to_the_top_eV": -0.01, "rev-vdW-DF2_prefactor_over_the_top_at_300_°C_per_s": "2.9e+12", "log10_rate_constant_per_s": {"rev-vdW-DF2": [9.4, 9.9, 10.3], "r²SCAN+rVV10": [8.6, 9.3, 9.8], "optB88-vdW": [9.4, 10.0, 10.3], "RPBE": [8.1, 8.9, 9.4], "range": [1.3, 1.1, 0.9], "range_without_RPBE": [0.8, 0.7, 0.5]}}}, "in_rev-vdW-DF2": {"apart": {"SiClF2*": "Si to 2 Hf; F to 1 Hf; Cl to 1 Hf", "F*": "F to 1 Hf", "SiClF*": "Si to 2 Hf and 1 Si; Cl to 1 Hf"}, "along_the_path": {"before": {"eV_against_the_top_on_the_structures_mesh": -0.28, "parting_F1–Si2_Å": 1.75, "bonded": "F to 1 Hf; Si to 2 Hf; Cl to 1 Hf"}, "top": {"eV_against_the_top_on_the_structures_mesh": 0.0, "parting_F1–Si2_Å": 2.44, "bonded": "F to 1 Hf; Si to 1 Hf; Cl to 1 Hf"}, "after": {"eV_against_the_top_on_the_structures_mesh": -0.22, "parting_F1–Si2_Å": 3.88, "bonded": "F to 1 Hf; Si to 2 Hf and 1 Si; Cl to 1 Hf"}}, "at_the_top": {"bonds_to_the_slab_Å": {"F1–Hf(s)": [1.99], "Si2–Hf(s)": [2.56], "Cl4–Hf(s)": [2.75]}, "own_bonds_Å": {"Si2–F3": 1.6, "Si2–Cl4": 2.22}, "bader_charge_e": -0.98, "bader_charges_e": {"F1": -0.74, "Si2": 1.32, "F3": -0.85, "Cl4": -0.72}, "work_function_eV": {"clean": 4.4, "with_it": 4.95}, "d_band_centre_of_the_bonded_atoms_when_clean_eV": 1.4, "largest_move_of_a_slab_atom_Å": 0.34, "wavenumbers_cm-1": "135i 73 77 90 137 163 171 205 247 368 476 845", "structure_Å": "F1 0.00 0.00 1.78; Si2 2.18 -1.08 1.62; F3 2.43 -0.45 3.07; Cl4 1.70 -3.14 2.28; Hf(s) -0.28 0.56 -0.11; Hf(s) 2.71 -0.73 -0.86; Hf(s) 2.06 -4.00 -0.30"}}, "run_times": ["a search for a fragment's poses with the learned potential PET-MAD (52 atoms): 291 s on 16 vCPUs (Intel Xeon).", "a search for a step's saddles with the learned potential PET-MAD (52 atoms): 169 s on 16 vCPUs (AMD EPYC).", "rev-vdW-DF2 search for a saddle and its ends in our DFT code, with the learned potential PET-MAD choosing the steps, 2 runs (52 atoms): 255 to 577 s each on 16 vCPUs (AMD EPYC, Intel Xeon).", "rev-vdW-DF2 relaxation of a slab in our DFT code (48 atoms): 69 s on 16 vCPUs (Intel Xeon).", "rev-vdW-DF2 single point on a slab in our DFT code, with a search for lower electronic states, 3 runs (48 to 52 atoms): 25 to 377 s each on 16 vCPUs (AMD EPYC, Intel Xeon).", "r²SCAN+rVV10 single point on a slab in our DFT code, with a search for lower electronic states, 2 runs (48 to 52 atoms): 90 to 120 s each on 16 vCPUs (AMD EPYC).", "optB88-vdW single point on a slab in our DFT code, with a search for lower electronic states, 2 runs (48 to 52 atoms): 50 to 77 s each on 16 vCPUs (AMD EPYC, Intel Xeon).", "RPBE single point on a slab in our DFT code, with a search for lower electronic states, 2 runs (48 to 52 atoms): 24 to 25 s each on 16 vCPUs (AMD EPYC).", "searches for saddles and their ends with a learned potential, and not DFT (52 atoms): 5 s on one shared H100.", "rev-vdW-DF2 force constants of an adsorbate by finite differences in our DFT code (52 atoms): 243 s on 16 vCPUs (AMD EPYC)."]}